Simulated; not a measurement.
{"formula": "Ca3MgSn", "space_group": "Cmcm", "property": "relaxed structure and formation energy", "method": {"name": "r²SCAN", "program": "dft", "known_error": "On alloys and other crystals with few anions or none in our tests, it missed measured formation enthalpies by 0.05 eV per atom and volumes by 1.5% on average. Its competing phases and elements may have used any of our builds. Put on one zero, their energies agreed within 0.13 meV per atom in nine of ten, but about one magnetic run in fifty ended in another state."}, "notes": ["A learned potential took the relaxation's first steps, and DFT finished it. No distortion of lower symmetry was looked for, except any that an order of spins or orbitals brings, so the crystal may be unstable against one.", "The values with spin–orbit coupling rest on a further run, with no atom moved. All the others leave it out.", "The hull is built from a list of measured and predicted phases of these elements, in the same method. Most of those were relaxed by a learned potential and then loosely by DFT, which in a few left the potential's cell as it was.", "The states at the Fermi level are averaged over about 0.1 eV.", "A label such as Ca1 counts that element's sites, in the structure's order.", "The formation energy is relative to fcc Ca, hcp Mg and grey Sn.", "Our list of phases has no other structure of this formula, so none was compared.", "r²SCAN puts grey tin, the reference for Sn, about 0.1 eV per atom too far below white tin, the metal (against the real difference in Mehl et al., arXiv:2010.07168). So a metal's formation energy can be about 0.1 eV too high for each Sn atom, as our fit to measured intermetallics also finds, with a wide scatter. That changes its energy above the hull only where elemental Sn is a competing phase."], "structure": {"cell": {"a": 5.278, "b": 16.058, "c": 7.194}, "sites": [["Ca", "4c", 0, 0.1973, 0.25], ["Ca", "8f", 0, 0.3894, 0.0092], ["Mg", "4c", 0, 0.9898, 0.25], ["Sn", "4c", 0, 0.8032, 0.25]], "relaxed_in": "r²SCAN", "before_relaxation": {"source": "a calculated one from the Alexandria database", "space_group": "Cmcm", "cell": {"a": 5.307, "b": 16.189, "c": 7.158}, "sites": [["Ca", "4c", 0, 0.1989, 0.25], ["Ca", "8f", 0, 0.3902, 0.008], ["Mg", "4c", 0, 0.9924, 0.25], ["Sn", "4c", 0, 0.8046, 0.25]]}}, "values": {"formation_energy_eV_per_atom": -0.397, "energy_above_hull_meV_per_atom": 102, "cohesive_energy_eV_per_atom": 2.64, "band_gap_eV": 0.0, "states_at_fermi_level_per_eV_per_atom": 0.45, "unenhanced_sommerfeld_coefficient_mJ_per_K2_per_mol_of_atoms": 1.07, "density_g_per_cm3": 2.87, "volume_Å3_per_atom": 30.49, "magnetic_order": "none", "formation_energy_with_spin_orbit_eV_per_atom": -0.397, "band_gap_with_spin_orbit_eV": 0.0, "states_at_fermi_level_with_spin_orbit_per_eV_per_atom": 0.45, "dimensions_of_bonding": 3, "is_polar": false, "nearest_neighbours_Å": {"Mg–Sn": 3.0, "Ca–Sn": 3.14}, "neighbours": {"Ca1": "4 Sn (2 at 3.14 and 2 at 3.60 Å), 1 Mg at 3.33 Å and 6 Ca (4 at 3.52 and 2 at 3.54 Å)", "Ca2": "3 Sn (2 at 3.45 and 1 at 3.61 Å), 6 Ca at 3.47 to 3.73 Å and 4 Mg (2 at 3.54 and 2 at 3.77 Å)", "Mg": "1 Sn at 3.00 Å, 9 Ca (1 at 3.33, 4 at 3.54 and 4 at 3.77 Å) and 2 Mg at 3.61 Å", "Sn": "1 Mg at 3.00 Å and 10 Ca at 3.14 to 3.61 Å"}, "lowest_mixture_of_other_formulas": [{"formula": "Ca2Sn", "space_group": "Pnma", "share_of_atoms": 0.6, "formation_energy_eV_per_atom": -0.766, "structure_is_from": "the Materials Project"}, {"formula": "CaMg2", "space_group": "P6_3/mmc", "share_of_atoms": 0.3, "formation_energy_eV_per_atom": -0.131, "structure_is_from": "the Materials Project"}, {"formula": "Ca", "share_of_atoms": 0.1}], "energy_above_that_mixture_meV_per_atom": 102}, "notes_on_the_results": {"notes": ["No moments survive from a start with parallel spins."]}, "run_times": {"relaxation_and_ground_state": ["The learned potential PET-MAD, first guess at the structure, which DFT may not use (10 atoms): 12 s on 4 vCPUs (AMD EPYC).", "r²SCAN single point, 4 runs (10 atoms): from 10 s (120 k-points, light settings) to 23 s (120 k-points, spin-polarised, light settings) on 4 vCPUs (AMD EPYC), summing to 78 s.", "r²SCAN relaxation (10 atoms, 144 k-points, 5 steps): 12 s on 16 vCPUs (AMD EPYC).", "r²SCAN single point with band energies (10 atoms, 144 k-points, bands at 134 k-points): 15 s on 16 vCPUs (AMD EPYC).", "r²SCAN single point with density of states (10 atoms, 72 k-points, 576-point k-mesh for the density of states): 14 s on 16 vCPUs (AMD EPYC).", "r²SCAN+SOC single point with density of states (10 atoms, 72 k-points, 576-point k-mesh for the density of states): 31 s on 16 vCPUs (AMD EPYC).", "Together these used 25 vCPU-minutes."]}}